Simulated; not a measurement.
{"step": "C2* → 2 C*", "face": "Mo(111)", "about": "Part of a network of reactions for the thermal atomic layer deposition of Mo on itself. The slab was cut from the crystal at rev-vdW-DF2's lattice (a = 3.149 Å), and is 9.7 Å thick, with its lowest 50% of atoms held. In rev-vdW-DF2 its surface energy is 8% above that of the lowest face that was tried, (110). In rev-vdW-DF2's tests of this slab with Cl, CO and an adatom, a finer k-mesh than the energies' moved an energy of adsorption by up to 0.03 eV (1.5%), a wider cell (where the site was the same) by 0.010 eV (0.6%), and more held layers by 0.06 eV (3.7%), where the percentages are of those energies' mean size.", "method": "Plane-wave PAW DFT in our DFT code. rev-vdW-DF2 made the structures and vibrations, from starts that learned potentials proposed, and r²SCAN+rVV10, optB88-vdW and RPBE are single points on those structures. optB88-vdW is close kin to rev-vdW-DF2, so their agreement shows little, and RPBE has no dispersion, so it binds large fragments too weakly. A star marks what is adsorbed. Each fragment is alone in its cell on a clean face, where a film that grows is crowded and rough. Energies are electronic, with no zero-point energy unless they say so. The slab is Mo84, with its lowest 42 atoms held, in a cell of 1.20 nm² by 25 Å, with a dipole correction. Its k-mesh is 2×2 shifted for structures and 3×3 shifted for energies, which are extrapolated from a Gaussian smearing of 0.2 eV. Each energy had a search for lower electronic states. rev-vdW-DF2's also tested for a magnet, and the other methods have spin only where it found one. Wavenumbers are with the slab held still, so by the reduced mass the stretch of a bond to one of its atoms is too low, by up to about half where that atom is much the lighter. Reactants and products are each at their lowest found, and apart, from runs that aren't among those timed here. Atoms count as bonded within 1.22 times the sum of their covalent radii plus 0.1 Å, and hollows of different stacking aren't told apart.", "search": "The learned potential PET-MAD began 18 scans and 40 guesses with the bonds half made, and refined the lowest, which it also tried at 24 other places. Another learned potential climbed from 17 copies of the lowest tops. DFT tried 3 of the lowest paths, and a lower one may exist. Moves between sites and conformers are taken to be faster than the step. One calculator jumped between all these structures, which is the likely cause of any warning on its trajectory's energy.", "known_errors": ["Against 15 barriers of small molecules on Ru, Rh, Ir and NiAl, derived from measurements (three are those of functionals that match molecular beams, one of them RPBE), the mean absolute error was 0.41 eV (46% of the mean size) in rev-vdW-DF2, 0.50 (55%) in r²SCAN+rVV10, 0.35 (39%) in optB88-vdW and 0.16 (18%) in RPBE. On average rev-vdW-DF2 put the 7 from the gas 0.56 eV (77%) too low, the 5 splittings on the surface 0.29 eV (31%) too low and the 3 recombinations 0.28 eV (22%) too high. In rev-vdW-DF2, 29 differences between them of over 0.2 eV (0.87 on average) were 58% off, and 86% had the right sign. So rev-vdW-DF2 missed our pass mark (0.2 eV and 25%, with differences under 50% off and 85% right in sign). RPBE met it. Trends between faces are barely tested. No measured case had a halogen, a precursor or a large ligand, or was on Mo or a silicide.", "No measured case had B, Si, P, a bare cluster or a C–C scission, and the error in an energy of formation grows with each atom.", "A random 162 steps were searched again on PET-MAD alone, about three times as hard and from another seed. In rev-vdW-DF2 its top was over 0.1 eV lower (about 14% of a typical barrier) in 24, and that much higher in 11. Only 10 of the lower ones were converged saddles that lead to the products, and those were at most 0.5 eV lower.", "As a test of the program alone, VASP made r²SCAN+rVV10 single points on the same structures for 1099 steps of smaller fragments without spin. Its barriers differed from our DFT code's by a mean 0.004 eV (0.6% of their mean size), and by at most 0.03."], "outcome": "The top is a saddle that was converged on DFT's forces, with a negative curvature along its mode. DFT relaxations from its two sides gave the structures before and after it. Those could stop at 0.05 eV/Å, so either may be a shelf and no true minimum.", "top_above_the_reactants_eV": {"rev-vdW-DF2": 2.05, "r²SCAN+rVV10": 2.1, "optB88-vdW": 1.94, "RPBE": 1.92, "range": "0.18 eV, 9% of their mean size (0.16 eV without RPBE)"}, "reaction_energy_eV": {"rev-vdW-DF2": 0.78, "r²SCAN+rVV10": 0.82, "optB88-vdW": 0.76, "RPBE": 0.76, "range": "0.06 eV, 8% of their mean size (0.06 eV without RPBE)", "signs": "agree"}, "rates": {"about": "By transition-state theory, at kT/h over the highest in free energy of the top and the two sides, with no tunnelling, diffusion or count of equivalent paths. Where two fragments meet, a constant is per site, and is to be multiplied by both coverages. The adsorbate's atoms vibrate harmonically on a rigid slab, with imaginary modes and those under 50 cm⁻¹ raised to that, which understates the entropy of what is loosely bound.", "°C": [200, 300, 400], "forward": {"rev-vdW-DF2_zero_point_change_to_the_top_eV": -0.03, "rev-vdW-DF2_prefactor_over_the_top_at_300_°C_per_s": "5.7e+12", "log10_rate_constant_per_s": {"rev-vdW-DF2": [-8.8, -5.0, -2.3], "r²SCAN+rVV10": [-9.3, -5.4, -2.7], "optB88-vdW": [-7.6, -4.0, -1.5], "RPBE": [-7.4, -3.8, -1.3], "range": [1.9, 1.6, 1.4], "range_without_RPBE": [1.7, 1.4, 1.2]}}, "backward": {"rev-vdW-DF2_zero_point_change_to_the_top_eV": -0.01, "rev-vdW-DF2_prefactor_over_the_top_at_300_°C_per_s": "5.7e+12", "log10_rate_constant_per_s": {"rev-vdW-DF2": [-0.8, 1.6, 3.3], "r²SCAN+rVV10": [-0.8, 1.6, 3.2], "optB88-vdW": [0.2, 2.4, 4.0], "RPBE": [0.5, 2.6, 4.1], "range": [1.3, 1.0, 0.9], "range_without_RPBE": [1.0, 0.8, 0.8]}}}, "in_rev-vdW-DF2": {"apart": {"C2*": "C to 4 Mo (×2)", "C*": "C to 4 Mo"}, "along_the_path": {"before": {"eV_against_the_top_on_the_structures_mesh": -2.03, "parting_C1–C2_Å": 1.41, "bonded": "C to 4 Mo (×2)"}, "top": {"eV_against_the_top_on_the_structures_mesh": 0.0, "parting_C1–C2_Å": 3.21, "bonded": "C to 4 Mo; C to 2 Mo"}, "after": {"eV_against_the_top_on_the_structures_mesh": -1.17, "parting_C1–C2_Å": 4.53, "bonded": "C to 4 Mo (×2)"}}, "at_the_top": {"bonds_to_the_slab_Å": {"C1–Mo(s)": [2.04, 2.06, 2.09, 2.16], "C2–Mo(s)": [1.91, 1.94]}, "bader_charge_e": -2.08, "bader_charges_e": {"C1": -1.16, "C2": -0.92}, "work_function_eV": {"clean": 4.27, "with_it": 4.46}, "d_band_centre_of_the_bonded_atoms_when_clean_eV": -0.16, "largest_move_of_a_slab_atom_Å": 0.29, "wavenumbers_cm-1": "115i 369 512 523 574 624", "structure_Å": "C1 0.00 0.00 0.37; C2 -2.90 -1.24 0.97; Mo(s) -0.73 -0.82 -1.49; Mo(s) 1.12 1.35 -0.77; Mo(s) -1.45 1.43 0.14; Mo(s) 1.66 -1.19 0.09; Mo(s) -3.31 -0.31 -0.68; Mo(s) -2.35 -2.91 0.22"}}, "run_times": ["a search for a fragment's poses with the learned potential PET-MAD (86 atoms): 252 s on 16 vCPUs (Intel Xeon).", "a search for a step's saddles with the learned potential PET-MAD (86 atoms): 749 s on 16 vCPUs (AMD EPYC).", "rev-vdW-DF2 search for a saddle and its ends in our DFT code, with the learned potential PET-MAD choosing the steps, 2 runs (86 atoms): 1,481 to 3,751 s each on 16 vCPUs (AMD EPYC, Intel Xeon).", "rev-vdW-DF2 relaxation of a slab in our DFT code (84 atoms): 71 s on 16 vCPUs (Intel Xeon).", "rev-vdW-DF2 single point on a slab in our DFT code, with a search for lower electronic states, 3 runs (84 to 86 atoms): 55 to 929 s each on 16 vCPUs (AMD EPYC, Intel Xeon).", "r²SCAN+rVV10 single point on a slab in our DFT code, with a search for lower electronic states, 2 runs (84 to 86 atoms): 183 to 517 s each on 16 vCPUs (AMD EPYC, Intel Xeon).", "optB88-vdW single point on a slab in our DFT code, with a search for lower electronic states, 2 runs (84 to 86 atoms): 81 to 91 s each on 16 vCPUs (AMD EPYC, Intel Xeon).", "RPBE single point on a slab in our DFT code, with a search for lower electronic states, 2 runs (84 to 86 atoms): 159 to 168 s each on 16 vCPUs (Intel Xeon).", "searches for saddles and their ends with a learned potential, and not DFT (86 atoms): 20 s on one shared H100.", "rev-vdW-DF2 force constants of an adsorbate by finite differences in our DFT code (86 atoms): 731 s on 16 vCPUs (Intel Xeon)."]}